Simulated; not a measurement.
{"material": "amorphous SiO₂/largely crystalline HfO₂ with an oxide layer of Sc, at 10.9×10¹⁴ cations/cm²", "family": "thinner and thicker dipole layers between amorphous silica and largely crystalline hafnia", "design": {"dopant": "Sc", "codopant": null, "share": 50, "cations": 12}, "added_cations_1e14_per_cm2": {"Sc": 10.88}, "method": "Learned potentials made this structure. NEP89 quenched the two films, and PET-MAD relaxed them, and then, with every mass set to 25 u, melted the middle of the stack at 5000 K, held it at 3200 K for 4.5 ps, cooled it to 1400 K in 9 ps and then to 100 K, and relaxed it. r²SCAN at 500 eV (PAW, Γ point, dipole correction) then relaxed it for up to 12 steps, towards 0.12 eV/Å. Atoms tagged 0 stayed where the potentials put them, and those tagged 2 moved as one body. The undoped stacks' and crystalline oxides' values were calculated beforehand in the DFT code, with the same PAW files. A threshold shift is the vacuum step of a blank, which is the same stack with a layer of HfO₂, less this stack's. The blank's layer has as many cations as this one. What HSE06 adds to the blank is taken from a blank with eight. No cell was tested for whether bonds still join the silica to the hafnia.", "check_against_measurements": "At this dose the method failed its check. With La, Al and Y, mean shifts from the blank were 0.37 V off, where predicting no shift gives 0.29, though the three came out in the measured order. From the stack with no layer, which wasn't the check's zero, they were 0.20 V off. The measured values were interpolated or scaled from other doses, and the other elements and quantities are unchecked at this one. Measured with Sc alone, in other stacks: −0.05 V for a whole film of its oxide, with fixed charge taken out (Adachi et al., ECS Transactions 11(4), 157, 2007).", "limits": "There is no silicon channel, gate metal or fixed charge, and the layer was put at the interface by hand. The potentials have no explicit long-range electrostatics. PET-MAD's energies favour large dipoles more than r²SCAN's do, so it probably exaggerates differences between layers. The slab's free faces can set its gap. The melt's height is fixed by an assumed volume for each oxide, which the added thickness mostly repeats.", "note": "This is one small glass. Its step scatters from glass to glass by 0.6 to 1.2 V, depending on the layer, so only the mean of many is a prediction. A state's shares are as the DFT code divides it among the atoms, and another division would give other shares.", "zero_of_the_shifts": "The blank only adds HfO₂ to HfO₂, which should shift nothing, yet its vacuum step lies 0.41 ± 0.05 V from that of the stack with no layer, for an unknown cause. So the zero of these shifts is unsure by about that much, and those from the blank were mostly more negative than the measured ones. This layer's mean shift is negative from the blank and positive from the stack with no layer, so the calculation doesn't show which way it moves a threshold.", "threshold_shift_of_all_cells_V": {"mean": -0.152, "standard_error": 0.078, "cells": 127, "mean_from_the_stack_with_no_layer": 0.263}, "r2SCAN": {"vacuum_step_hafnia_less_silica_eV": -1.847, "slab_gap_eV": 3.999, "highest_filled_state_shares": {"Si": 0.03, "O": 0.95, "Hf": 0.0, "Sc": 0.02}, "lowest_empty_state_shares": {"Si": 0.0, "O": 0.39, "Hf": 0.6, "Sc": 0.01}, "threshold_shift_V": 0.234, "largest_force_left_eV_per_angstrom": 0.102, "dopants": {"Sc": {"effective_coordination_number": 5.04, "oxygen_bond_angstrom": 2.088, "share_of_its_oxygens_on_Si": 0.38, "share_of_its_oxygens_on_Hf": 0.55}}, "Si_O_Si_bridges": 41, "oxygens_on_one_Si": 14, "O_O_bonds": 0}, "structure_from_the_learned_potentials": {"cell_angstrom": [10.5, 10.5, 30.0], "elements": "Si O Si O O Si Si O Si O O O O Si O Si O O O O Si O Si O O Si Si Si O O O O Si O O Si O O O Si O O O Si O Si O O O O O O O Si Si O O O O O O O Si Si Si O Si O O Si O O Hf Hf Hf Hf Hf O O O Hf Hf O Hf Hf O O O O O O Hf O O O O O O Hf Hf O Hf O O O O O O Hf O O O Hf O Hf O Hf Hf O O O O O Hf O Hf O O O O O Hf Hf O Hf Hf O O O O O O O O O O O O O Sc O O O O Sc Sc O O Sc O O O Sc Sc Sc Sc Sc O Sc Sc Sc O O O", "tags": "111100101001000000000101111000010101001010100010101100110001111111110011222122222111221121121212111112121112121222121121221212121221122121112122111111111111111111111111111111", "positions_angstrom": [[7.868, 5.138, 9.119], [6.668, 3.087, 15.575], [1.183, 1.781, 11.504], [0.304, 0.75, 12.406], [0.617, 8.298, 5.951], [5.634, 7.336, 8.632], [7.47, 5.212, 12.135], [6.863, 6.361, 9.081], [10.467, 9.664, 12.162], [8.092, 10.269, 8.027], [0.619, 5.64, 6.087], [4.828, 8.023, 9.836], [3.835, 1.949, 5.461], [0.667, 4.243, 6.917], [4.625, 6.351, 7.806], [8.202, 0.136, 6.433], [4.425, 3.103, 7.702], [7.179, 9.641, 5.621], [0.771, 4.534, 8.515], [8.822, 2.155, 8.661], [4.677, 1.736, 8.54], [7.802, 4.512, 10.638], [8.435, 2.931, 7.294], [2.577, 9.284, 9.99], [3.575, 0.554, 17.153], [1.206, 4.862, 11.879], [4.099, 1.492, 11.492], [1.352, 7.004, 6.547], [7.817, 1.752, 6.31], [5.42, 7.312, 5.459], [9.778, 3.491, 6.594], [0.061, 9.381, 10.548], [3.579, 0.453, 6.104], [6.59, 8.869, 11.716], [2.006, 3.444, 6.484], [3.914, 8.904, 10.826], [9.753, 10.49, 5.952], [1.272, 7.04, 8.18], [3.89, 8.058, 12.234], [5.799, 8.831, 6.026], [4.447, 10.367, 11.421], [2.869, 7.014, 5.998], [2.65, 1.654, 12.226], [7.788, 0.97, 9.076], [6.238, 1.427, 8.864], [0.658, 9.84, 6.449], [8.458, 6.458, 12.346], [2.009, 0.063, 5.894], [9.277, 5.942, 8.863], [0.725, 9.852, 8.058], [7.941, 0.508, 10.625], [8.928, 9.476, 12.603], [3.978, 0.544, 7.682], [3.627, 3.347, 6.306], [7.396, 7.322, 15.618], [1.263, 1.125, 10.001], [5.976, 8.555, 7.618], [4.214, 4.76, 5.708], [7.401, 4.099, 7.818], [2.808, 4.872, 11.932], [0.703, 8.515, 12.984], [3.964, 1.968, 9.962], [7.66, 4.285, 15.128], [0.386, 5.968, 9.123], [7.582, 10.093, 11.938], [5.908, 5.561, 12.224], [1.186, 10.035, 9.593], [9.066, 4.268, 15.966], [4.566, 9.791, 5.543], [4.319, 6.324, 6.203], [0.699, 3.32, 11.527], [0.727, 5.938, 10.697], [6.82, 4.402, 23.009], [9.407, 2.648, 24.108], [4.156, 9.651, 24.1], [2.401, 7.897, 18.511], [9.409, 9.648, 24.105], [8.26, 0.902, 24.533], [5.41, 6.149, 22.524], [2.689, 6.15, 22.72], [1.573, 4.402, 23.011], [5.222, 5.996, 20.451], [1.264, 9.824, 18.672], [0.017, 2.648, 20.307], [9.406, 6.147, 24.107], [5.451, 4.404, 24.484], [9.311, 4.429, 20.635], [6.367, 0.768, 17.051], [0.2, 7.903, 24.474], [4.018, 0.957, 20.701], [1.361, 2.53, 18.743], [1.573, 7.902, 23.004], [0.899, 7.782, 17.05], [8.259, 4.402, 24.535], [4.112, 2.586, 15.358], [0.2, 4.397, 24.481], [6.626, 4.331, 20.881], [1.296, 0.877, 20.814], [2.791, 0.858, 15.308], [2.702, 0.901, 19.146], [6.314, 7.899, 20.79], [6.822, 7.896, 23.005], [3.894, 7.907, 17.033], [2.686, 2.653, 22.724], [6.562, 6.025, 18.936], [6.55, 0.954, 20.878], [3.864, 9.448, 19.152], [0.162, 2.644, 22.525], [5.276, 2.627, 20.398], [7.941, 6.147, 22.714], [3.662, 6.604, 19.466], [5.407, 2.659, 22.524], [6.823, 0.901, 23.006], [2.686, 9.652, 22.712], [10.406, 9.634, 20.303], [5.449, 0.903, 24.472], [8.1, 0.926, 18.335], [5.335, 9.857, 20.509], [8.26, 7.894, 24.533], [1.108, 4.613, 16.714], [7.935, 2.653, 22.719], [3.01, 7.905, 24.531], [9.303, 0.909, 20.136], [4.157, 2.653, 24.11], [1.292, 7.967, 20.703], [1.57, 0.901, 23.006], [9.09, 9.404, 18.521], [3.01, 0.9, 24.531], [1.325, 4.372, 20.81], [0.158, 9.652, 22.52], [5.45, 7.902, 24.476], [7.713, 7.87, 19.09], [7.902, 4.413, 19.232], [3.009, 4.404, 24.541], [4.158, 6.152, 24.11], [0.014, 6.17, 20.397], [5.409, 9.647, 22.517], [9.202, 7.87, 20.545], [9.212, 2.942, 18.561], [4.102, 4.31, 20.536], [0.165, 6.146, 22.527], [1.26, 6.076, 18.824], [0.2, 0.896, 24.479], [7.932, 9.648, 22.723], [3.898, 4.692, 17.212], [3.987, 2.514, 18.764], [6.574, 9.653, 18.932], [1.489, 2.419, 15.462], [6.637, 2.794, 18.758], [0.07, 9.632, 16.867], [6.248, 7.994, 14.699], [3.792, 5.697, 14.713], [0.598, 5.41, 13.283], [9.462, 0.965, 16.908], [5.428, 9.187, 13.268], [2.716, 4.132, 15.551], [6.867, 0.37, 13.204], [6.881, 5.707, 15.67], [4.122, 6.039, 12.712], [7.775, 4.232, 13.498], [9.015, 7.29, 15.384], [7.003, 7.936, 17.086], [9.952, 7.03, 13.399], [5.763, 1.782, 14.092], [10.472, 2.871, 16.728], [5.216, 2.453, 17.084], [10.372, 6.096, 16.966], [5.128, 2.324, 12.368], [5.167, 9.587, 17.301], [2.682, 4.474, 19.058], [4.768, 6.242, 16.313], [1.333, 10.122, 15.554], [4.473, 0.112, 14.428], [9.084, 6.12, 18.602]]}, "structure_after_r2SCAN": {"cell_angstrom": [10.5, 10.5, 30.0], "elements": "Si O Si O O Si Si O Si O O O O Si O Si O O O O Si O Si O O Si Si Si O O O O Si O O Si O O O Si O O O Si O Si O O O O O O O Si Si O O O O O O O Si Si Si O Si O O Si O O Hf Hf Hf Hf Hf O O O Hf Hf O Hf Hf O O O O O O Hf O O O O O O Hf Hf O Hf O O O O O O Hf O O O Hf O Hf O Hf Hf O O O O O Hf O Hf O O O O O Hf Hf O Hf Hf O O O O O O O O O O O O O Sc O O O O Sc Sc O O Sc O O O Sc Sc Sc Sc Sc O Sc Sc Sc O O O", "tags": "111100101001000000000101111000010101001010100010101100110001111111110011222122222111221121121212111112121112121222121121221212121221122121112122111111111111111111111111111111", "positions_angstrom": [[7.899, 5.165, 9.019], [6.627, 3.207, 15.278], [1.203, 1.768, 11.466], [0.322, 0.759, 12.377], [0.617, 8.298, 5.951], [5.634, 7.336, 8.632], [7.576, 5.18, 11.888], [6.863, 6.361, 9.081], [10.47, 9.677, 12.111], [8.092, 10.269, 8.027], [0.619, 5.64, 6.087], [4.764, 7.974, 9.802], [3.835, 1.949, 5.461], [0.667, 4.243, 6.917], [4.625, 6.351, 7.806], [8.202, 0.136, 6.433], [4.425, 3.103, 7.702], [7.179, 9.641, 5.621], [0.771, 4.534, 8.515], [8.822, 2.155, 8.661], [4.677, 1.736, 8.54], [7.932, 4.428, 10.464], [8.435, 2.931, 7.294], [2.503, 9.24, 9.911], [3.222, 0.785, 16.582], [1.335, 4.823, 11.766], [4.147, 1.467, 11.438], [1.352, 7.004, 6.547], [7.817, 1.752, 6.31], [5.42, 7.312, 5.459], [9.778, 3.491, 6.594], [-0.01, 9.438, 10.497], [3.579, 0.453, 6.104], [6.617, 8.896, 11.502], [2.006, 3.444, 6.484], [3.832, 8.889, 10.718], [9.753, 10.49, 5.952], [1.272, 7.04, 8.18], [3.809, 8.065, 12.117], [5.799, 8.831, 6.026], [4.405, 10.338, 11.293], [2.869, 7.014, 5.998], [2.678, 1.576, 12.241], [7.788, 0.97, 9.076], [6.238, 1.427, 8.864], [0.658, 9.84, 6.449], [8.58, 6.422, 12.073], [2.009, 0.063, 5.894], [9.288, 6.004, 8.765], [0.725, 9.852, 8.058], [8.001, 0.556, 10.627], [8.951, 9.452, 12.574], [3.978, 0.544, 7.682], [3.627, 3.347, 6.306], [7.354, 7.298, 15.074], [1.301, 1.126, 9.979], [5.976, 8.555, 7.618], [4.214, 4.76, 5.708], [7.401, 4.099, 7.818], [2.925, 4.805, 11.674], [0.787, 8.522, 12.831], [3.929, 1.992, 9.944], [7.659, 4.326, 14.781], [0.378, 5.977, 9.094], [7.617, 10.066, 11.868], [6.026, 5.547, 11.93], [1.148, 10.048, 9.568], [9.091, 4.379, 15.554], [4.566, 9.791, 5.543], [4.319, 6.324, 6.203], [0.76, 3.305, 11.481], [0.7, 5.934, 10.693], [6.479, 4.535, 22.335], [9.067, 2.782, 23.433], [3.816, 9.784, 23.426], [2.152, 8.058, 17.82], [9.069, 9.782, 23.431], [7.92, 1.035, 23.859], [5.07, 6.283, 21.85], [2.348, 6.284, 22.046], [1.233, 4.535, 22.337], [4.913, 6.139, 19.769], [0.923, 9.902, 18.022], [-0.366, 2.74, 19.648], [9.066, 6.281, 23.433], [5.11, 4.538, 23.81], [8.97, 4.546, 19.982], [6.067, 0.981, 16.32], [-0.14, 8.037, 23.799], [3.705, 1.083, 20.041], [0.894, 2.477, 18.05], [1.233, 8.035, 22.33], [0.727, 7.871, 16.324], [7.918, 4.535, 23.861], [3.948, 2.693, 14.8], [-0.141, 4.53, 23.807], [6.306, 4.518, 20.216], [0.959, 0.992, 20.178], [2.566, 1.046, 14.612], [2.348, 0.996, 18.522], [5.984, 8.039, 20.107], [6.482, 8.03, 22.331], [3.716, 8.05, 16.425], [2.346, 2.787, 22.05], [6.207, 6.165, 18.203], [6.217, 1.092, 20.222], [3.477, 9.582, 18.546], [-0.179, 2.777, 21.851], [4.89, 2.778, 19.776], [7.6, 6.281, 22.039], [3.344, 6.682, 18.738], [5.067, 2.793, 21.85], [6.483, 1.035, 22.332], [2.346, 9.786, 22.038], [10.086, 9.747, 19.651], [5.109, 1.036, 23.798], [7.79, 1.038, 17.657], [5.027, 9.995, 19.814], [7.92, 8.028, 23.859], [1.135, 4.643, 16.38], [7.595, 2.786, 22.045], [2.669, 8.039, 23.856], [8.962, 0.999, 19.506], [3.816, 2.786, 23.436], [0.961, 8.095, 20.111], [1.23, 1.034, 22.332], [8.792, 9.535, 17.871], [2.669, 1.033, 23.857], [0.993, 4.472, 20.098], [-0.182, 9.786, 21.846], [5.11, 8.035, 23.802], [7.403, 8.035, 18.423], [7.574, 4.543, 18.568], [2.669, 4.538, 23.867], [3.818, 6.285, 23.435], [-0.344, 6.311, 19.756], [5.069, 9.78, 21.843], [8.868, 8.008, 19.902], [8.804, 3.002, 17.953], [3.784, 4.49, 19.928], [-0.175, 6.28, 21.852], [0.926, 6.296, 18.219], [-0.14, 1.03, 23.805], [7.592, 9.782, 22.049], [3.87, 4.749, 16.655], [3.504, 2.724, 18.211], [6.245, 9.818, 18.214], [1.318, 2.619, 14.791], [6.226, 2.948, 18.175], [-0.231, 9.692, 16.216], [6.126, 7.752, 14.136], [3.794, 5.823, 14.293], [0.873, 5.349, 13.249], [9.184, 1.062, 16.261], [5.37, 9.19, 13.025], [2.542, 4.323, 14.927], [6.884, 0.251, 13.17], [6.887, 5.712, 15.3], [4.252, 6.054, 12.379], [7.871, 4.185, 13.186], [8.969, 7.309, 14.867], [6.928, 8.047, 16.438], [10.108, 6.952, 13.082], [5.841, 1.662, 14.118], [10.379, 2.85, 16.198], [4.809, 2.814, 16.607], [10.257, 6.118, 16.462], [5.228, 2.182, 12.312], [4.728, 9.91, 16.477], [2.368, 4.671, 18.388], [4.748, 6.396, 15.902], [1.106, 10.392, 15.082], [4.42, -0.032, 14.381], [8.792, 6.24, 17.987]]}, "run_times": ["melt and quench of 2 cells with the learned potential PET-MAD, 64 runs (174 atoms): 2,165 to 7,647 s each on 4 vCPUs (AMD EPYC, Intel Xeon).", "r²SCAN relaxation, 128 runs (174 atoms): 92 to 1,336 s each on 16 vCPUs (AMD EPYC, Intel Xeon).", "HSE06 single point, 4 runs (174 atoms): 486 to 856 s each on 16 vCPUs (AMD EPYC, Intel Xeon)."]}